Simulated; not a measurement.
{"formula": "AlNbO4", "space_group": "C2/m", "property": "point defect", "of": {"defect": "V on Nb's site"}, "method": {"name": "HSE06 supercell at one k-point, with the atoms held where r²SCAN left them after a search in PBEsol, and corrected for its size", "program": "VASP 6.6.1, with our DFT code for the band gap and the permittivities, and pydefect 0.10.1 for the correction", "known_error": "Twelve levels of V to Ni in five semiconductors, none an oxide or halide, lay 0.2 eV too near the valence band on average and up to 0.75; it binds localised holes less deeply than our study in r²SCAN, by up to 2 eV in the widest gaps."}, "notes": ["Charges from +2 to −2 were calculated, in a supercell of 96 atoms whose images lie 10.0 Å apart. There, at one mean-value k-point, away from Γ, VASP relaxed 24 defect structures with PBEsol, and then, with r²SCAN, the best at each charge that the defect held. A relaxation stops, often at its first step in the second functional, once it is predicted to gain under 4 meV more in the first or 8 meV in the second, and that gain is counted. One that runs out of steps may have up to 50 meV left. The size correction (after Kumagai and Oba) uses a static permittivity of 8.0 to 14.4 by axis.", "VASP then ran HSE06 on five of the defect's structures and on the perfect cell, with the atoms held. Those are the states that were stable in r²SCAN or might become so, with any other spin that lay lowest in PBEsol but that neither of the two could hold, and the hybrid hasn't tested any other charge. The valence-band top is the perfect cell's highest level, moved by r²SCAN's step from its k-point to the true top, and the gap of 4.7 eV is HSE06's by our DFT code.", "Where V has a partly filled d or f shell, its levels are less sure, since its structures and spins come from semilocal functionals, and a hybrid too can misplace such a shell.", "An electron that might trap itself beside it wasn't sought. Only the nearest neighbours are listed, so longer bonds may be left out.", "The remaining notes are on the crystal's structure and ground state.", "A crystal with this formula and space group has been made, but this one began from another, predicted structure, and needn't have the same arrangement of atoms.", "In a wide-gap oxide of Ti, V, Nb, Ta, Mo or W, the gap in r²SCAN is typically 0 to 15% below the measured edge of absorption, by our tests."], "caution": "Some of these results are doubtful; see the notes after them.", "structure": {"cell": {"a": 11.828, "b": 3.769, "c": 6.611, "beta": 105.91}, "sites": [["Al", "4i", 0.0994, 0, 0.1814], ["Nb", "4i", 0.1905, 0, 0.7521], ["O", "4i", 0.0624, 0, 0.8778], ["O", "4i", 0.1291, 0, 0.4748], ["O", "4i", 0.2659, 0, 0.1721], ["O", "4i", 0.3651, 0, 0.8056]], "relaxed_in": "r²SCAN", "starting_structure": "a calculated one from the Materials Project"}, "values": {"host_band_gap_eV": 4.67, "stable_charges": [1, 0, -1], "further_charges_may_be_stable": true, "transition_levels": [{"charges": "+1/0", "above_valence_band_eV": 0.74, "below_conduction_band_eV": 3.93}, {"charges": "0/-1", "above_valence_band_eV": 2.72, "below_conduction_band_eV": 1.95}]}, "ground_state": {"method": "r²SCAN", "program": "our DFT code", "energy_above_hull_meV_per_atom": 51, "magnetic_order": "none"}, "notes_on_the_results": {"notes": ["As the Fermi level rises through the gap, the defect's charge goes from +1 to 0, then −1. (+1/0) lies 0.74 eV above the valence-band top and 3.93 eV below the conduction-band bottom. (0/−1) lies 2.72 eV above the valence-band top and 1.95 eV below the conduction-band bottom.", "Counting from the valence-band top, the study from r²SCAN's energies, in the same gap, has (+1/0) at 0.89 eV; (0/−1) at 3.25 eV. That study's energy at a charge of +1 isn't plain r²SCAN's, whose self-interaction tends to spread a carrier. The trapped hole's energy is taken from its orbital, as calculated in the same structure without that carrier. Not all of that study's levels are settled.", "At a charge of 0, it has 5 O at 1.66 to 1.91 Å, where Nb had 5 O at 1.78 to 2.00 Å. At a charge of −1, with one unpaired electron and 88% of the atoms' spin on one V, it has 5 O at 1.67 to 1.95 Å, where Nb had 5 O at 1.78 to 2.00 Å. At a charge of +1, with one unpaired electron and 79% of the atoms' spin on one O, it has 5 O at 1.63 to 2.14 Å, where Nb had 5 O at 1.78 to 2.00 Å.", "In HSE06 some of the charge is in a band at a charge of −2, so that state is left out.", "At a charge of +1 the run of a structure that isn't among the stable ones in r²SCAN didn't finish soundly, and is left out.", "At a charge of +1, HSE06 leaves a force of 0.8 eV/Å, net of any in the perfect cell, on an atom, so that state might gain up to some tenths of an eV by relaxing. With self-interaction taken out, the study in r²SCAN traps a hole 0.89 eV from the valence-band top, at a charge of +1. Methods can differ by half an eV or more on such a carrier, even on one structure.", "These further numbers aren't settled. A state at a charge of −2 isn't counted, since some of the charge is in a band. If it is counted, then by HSE06's own states, at +1, 0, −1 and −2, (−1/−2) lies 0.01 eV below the conduction-band bottom. The energy of so spread an electron depends on the cell. At its one k-point, the perfect crystal's lowest empty level lies 0.00 eV above the conduction-band bottom, and the electron gains up to 0.12 eV by exchange with itself.", "In the study in r²SCAN, the last hole at a charge of +1 is bound hardly more deeply, if at all, than one that traps itself in the perfect crystal, which gains 0.95 eV with its self-interaction avoided. So it may belong or pass to the host, and that charge may not be stable. In such a compound of Nb, HSE06's gap may be too wide as well as too narrow, and the levels' depths err with it.", "The remaining notes are on the crystal's structure and ground state.", "The crystal lies 51 meV per atom above another structure of this formula, one from the Materials Project in space group C2/m too but with its atoms arranged differently."]}, "run_times": {"this_property": ["Our DFT code, r²SCAN single point (12 atoms, 72 k-points): 9 s on 4 vCPUs (AMD EPYC).", "Our DFT code, HSE06 single point with band energies (12 atoms, 36 k-points, bands at 4 k-points): 29 s on 16 vCPUs (AMD EPYC).", "Our DFT code, r²SCAN single point with band energies (12 atoms, 128 k-points, bands at 4 k-points): 12 s on 4 vCPUs (AMD EPYC).", "Our DFT code, r²SCAN DFPT Γ-point phonons, permittivity and Born charges with their ground state (12 atoms, 72 k-points, further k-points of its own for the field's response): 18 s on 16 vCPUs (AMD EPYC).", "pydefect, finite-size charge corrections, 35 runs: 2 to 4 s each on 4 vCPUs, summing to 1.7 min.", "Its runs, timed or not, include those on the perfect crystal, and the semilocal search for the defect's structures."]}}